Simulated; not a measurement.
{"formula": "BiZnO2F", "space_group": "P2_1/m", "property": "relaxed structure and formation energy", "method": {"name": "r²SCAN+rVV10", "program": "dft", "known_error": "On layered crystals in our tests, it missed measured formation enthalpies by 0.08 eV per atom and volumes by 1.9% on average. Its competing phases and elements may have used any of our builds. Put on one zero, their energies agreed within 0.13 meV per atom in nine of ten, but about one magnetic run in fifty ended in another state."}, "notes": ["The values with spin–orbit coupling rest on a further run, with no atom moved. All the others leave it out. In our tests on four compounds of Pb, formation energies lay 0.12 eV per atom below measured enthalpies on average without the coupling, and 0.03 below with it.", "The hull is built from a list of measured and predicted phases of these elements, in the same method. Most of those were relaxed by a learned potential and then loosely by DFT, which in a few left the potential's cell as it was.", "Without spin–orbit coupling, which lowers free atoms of Tl, Pb, Bi and Po, the cohesive energy is too high.", "A label such as O1 counts that element's sites, in the structure's order.", "Our list of phases has no other structure of this formula, so none was compared.", "Without spin–orbit coupling, a wide gap in r²SCAN+rVV10 of an oxide of Bi is typically within about 10% of the measured edge of absorption.", "With spin–orbit coupling a gap in r²SCAN+rVV10 is usually too narrow, so it needn't be nearer the real one than the gap without."], "values": {"formation_energy_eV_per_atom": -1.8, "energy_above_hull_meV_per_atom": 73, "cohesive_energy_eV_per_atom": 3.96, "band_gap_eV": 3.36, "gap_is_direct": false, "least_direct_gap_eV": 3.79, "density_g_per_cm3": 7.55, "volume_Å3_per_atom": 14.32, "magnetic_order": "none", "formation_energy_with_spin_orbit_eV_per_atom": -1.717, "band_gap_with_spin_orbit_eV": 3.17, "least_direct_gap_with_spin_orbit_eV": 3.61, "dimensions_of_bonding": 3, "is_polar": false, "nearest_neighbours_Å": {"Zn–F": 1.93, "Zn–O": 2.01, "Bi–O": 2.1}, "neighbours": {"Bi": "4 O (1 at 2.10, 2 at 2.25 and 1 at 2.26 Å) and 2 F at 2.64 Å", "Zn": "1 F at 1.93 Å and 4 O (1 at 2.01, 2 at 2.07 and 1 at 2.10 Å) [ZnFO₄ square pyramid]", "O1": "1 Zn at 2.10 Å and 3 Bi (2 at 2.25 and 1 at 2.26 Å)", "O2": "3 Zn (1 at 2.01 and 2 at 2.07 Å) and 1 Bi at 2.10 Å", "F": "1 Zn at 1.93 Å and 2 Bi at 2.64 Å"}, "shortest_distances_of_other_pairs_Å": {"Zn–Zn": 2.97, "Bi–Zn": 3.24, "Bi–Bi": 3.69}, "lowest_mixture_of_other_formulas": [{"formula": "BiOF", "space_group": "P4/nmm", "share_of_atoms": 0.6, "formation_energy_eV_per_atom": -2.012, "structure_is_from": "the Materials Project"}, {"formula": "ZnO", "space_group": "P6_3mc", "share_of_atoms": 0.4, "formation_energy_eV_per_atom": -1.665, "structure_is_from": "the Materials Project"}], "energy_above_that_mixture_meV_per_atom": 73}, "structure": {"cell": {"a": 4.921, "b": 3.959, "c": 7.356, "beta": 87.54}, "sites": [["Bi", "2e", 0.2444, 0.25, 0.3579], ["Zn", "2e", 0.1312, 0.25, 0.8741], ["O", "2e", 0.9728, 0.25, 0.6133], ["O", "2e", 0.9922, 0.25, 0.1354], ["F", "2e", 0.52, 0.25, 0.8265]], "relaxed_in": "r²SCAN+rVV10", "before_relaxation": {"source": "a calculated one from the Open Quantum Materials Database", "space_group": "P2_1/m", "cell": {"a": 5.064, "b": 4.027, "c": 7.194, "beta": 90.34}, "sites": [["Bi", "2e", 0.2455, 0.25, 0.3706], ["Zn", "2e", 0.1314, 0.25, 0.8745], ["O", "2e", 0.9575, 0.25, 0.6082], ["O", "2e", 0.9926, 0.25, 0.1354], ["F", "2e", 0.5031, 0.25, 0.8008]]}}, "notes_on_the_results": {"notes": ["DFT reaches this structure both by itself and after a learned potential has taken the relaxation's first steps. No distortion of lower symmetry was looked for, except any that an order of spins or orbitals brings, so the crystal may be unstable against one.", "Through its 4 O and 2 F, Bi shares edges with 4 Bi and 2 Zn, and corners with 4 Zn. Through its 4 O and 1 F, Zn shares edges with 2 Bi and 2 Zn, and corners with 4 Bi and 2 Zn (Zn–O–Zn 146°).", "The strongest bonds, judged by their lengths, form layers, but the longer bonds between those, of which the shortest is Bi–F at 2.64 Å, add up to enough for the network to count as three-dimensional. They wouldn't if all were about 0.1 Å longer, so calling it three-dimensional says little about how firmly the layers hold.", "The formation energy is relative to rhombohedral Bi, hcp Zn, O₂ molecules and F₂ molecules.", "No moments survive from a start with parallel spins.", "The band gap is indirect, from the zone-boundary point k = (0.5, 0.5, 0) to a point near k = (0.19, 0, −0.19). The least direct gap lies at a point near k = (0.12, 0.34, −0.48). Here k is in the reciprocal axes of the conventional cell."]}, "run_times": {"relaxation_and_ground_state": ["The learned potential PET-MAD, first guess at the structure, which DFT may not use (10 atoms): 12 s on 4 vCPUs (AMD EPYC).", "r²SCAN+rVV10 single point, 3 runs (10 atoms): from 5 s (48 k-points) to 12 s (72 k-points, spin-polarised) on 4 vCPUs (AMD EPYC), summing to 28 s.", "r²SCAN+rVV10 relaxation, 2 runs (10 atoms): 5 s (280 k-points, 2 steps) and 13 s (60 k-points, 8 steps) on 16 vCPUs (AMD EPYC).", "r²SCAN+rVV10 relaxation, 2 runs (10 atoms, 48 k-points): 13 s (7 steps) and 13 s (5 steps) on 4 vCPUs (AMD EPYC).", "r²SCAN+rVV10 single point with band energies (10 atoms, 72 k-points, bands at 128 k-points): 9 s on 16 vCPUs (AMD EPYC).", "r²SCAN+rVV10 single point with band energies, 3 runs (10 atoms, 72 k-points): from 8 s (bands at 40 k-points) to 12 s (bands at 67 k-points) on 4 vCPUs (AMD EPYC), summing to 29 s.", "r²SCAN+rVV10+SOC single point with band energies, 2 runs (10 atoms, 48 k-points): 6 s (bands at 15 k-points) and 6 s (with a search for the band edges over many further k-points) on 16 vCPUs (AMD EPYC).", "Together these used 17 vCPU-minutes."]}}